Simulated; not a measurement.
{"formula": "V3Mn4Fe", "space_group": "P4/mmm", "property": "Bader charges", "method": {"name": "r²SCAN, with Bader's analysis of the density", "program": "our DFT code", "known_error": "In our tests on over 100 crystals, our DFT code's and VASP's mean charges of an element differed by 0.01 e in the median, and by about 0.3 e at most, in perchlorates, where our DFT code's match a calculation with all the electrons."}, "notes": ["Sites are numbered by element in the order of the structure's list, and are given only where an element's atoms differ by 0.05 e or more.", "A Bader charge is not an oxidation state: in a salt it's usually smaller, and in an alloy it also counts how the atoms share the space.", "Our own script averages the atoms' charges, and gives any maximum of the density on a bond between two like atoms of a non-metal or metalloid to those atoms.", "Electrons between the atoms, as in an electride, count as an atom's unless the density has a maximum there.", "The remaining notes are on the crystal's structure and ground state.", "r²SCAN puts the magnetic metals Cr, Fe and Co too low in energy beside many of their compounds, so one that has been made can seem unstable, most of all where that element is among its competing phases.", "r²SCAN can give a metal moments that are too large, or that the real one lacks, and can choose the wrong order.", "r²SCAN's large moments on V made several metals' volumes over 5% too large in our tests."], "structure": {"cell": {"a": 2.984, "c": 11.738}, "sites": [["V", "1a", 0, 0, 0], ["V", "2g", 0, 0, 0.254], ["Mn", "2h", 0.5, 0.5, 0.1255], ["Mn", "2h", 0.5, 0.5, 0.3733], ["Fe", "1b", 0, 0, 0.5]], "relaxed_in": "r²SCAN", "starting_structure": "a calculated one from the Alexandria database"}, "values": {"mean_charges_e": {"V": 0.6, "Mn": -0.4, "Fe": -0.21}, "charges_of_unlike_sites_e": {"Mn1": -0.59, "Mn2": -0.21}, "mean_basin_volumes_Å3": {"V": 11.5, "Mn": 14.1, "Fe": 13.6}}, "ground_state": {"method": "r²SCAN", "program": "our DFT code", "energy_above_hull_meV_per_atom": 60, "magnetic_order": "ferrimagnetic"}, "run_times": {"this_property": ["Our DFT code, r²SCAN single point with Bader charges (8 atoms, 864 k-points, spin-polarised): 84 s on 4 vCPUs (AMD EPYC)."]}}